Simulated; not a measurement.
{"material": "amorphous As₅₇Te₃₈.₇Se₄.₃", "family": "chalcogenide glasses", "design": {"Ge": 0, "As": 57, "Sb": 0, "Si": 0, "Ga": 0, "chalcogens": {"Te": 90, "Se": 10}}, "nominal_atomic_percent": {"As": 57, "Te": 38.7, "Se": 4.3}, "method": "A learned potential (a NEP fitted to r²SCAN-D3) cooled 16 melts of about 400 atoms from 1400 K at 0.5 K/ps in LAMMPS. The melts were cooled under 0.1 GPa, which was then released. The densities and neighbours are the potential's, at 300 K, over the 16 that stayed amorphous. The mean coordination counts an atom's neighbours, which lie within 1.18 times the sum of the covalent radii. The neighbours are counted in the same way. The rest are means over small cells, which the potential quenched faster. r²SCAN-D3 in the DFT code relaxed the atoms without spin, in a cell whose volume the potential had set, and HSE06 was run on the result. A gap lies between a cell's highest filled and lowest empty levels at Γ. The gap without tail states leaves about four orbitals per hundred atoms out of each band. The formation energy is from the elements' crystals, with no correction. The quench is many orders of magnitude faster than any real melt's, and the glass has no hydrogen or pores, so a deposited film may be denser or lighter. This composition may crystallise or unmix when it is really melted. In tests r²SCAN-D3 lowered the potential's resting cells by 20 to 75 meV/atom, so the potential's structures are approximate.", "check_against_measurements": {"summary": "This method's density was compared with 44 bulk chalcogenide glasses. It was 5% low on average and 12% low at worst, and a change between any two was off by 4.4% (root mean square). Between like glasses of one series it did no better than keeping the volume of an atom constant. The error follows the composition, for a reason that is unchecked. Ge–As–Se glasses with at most 25% Ge and at least 60% Se were 6 to 10% too light and GeS₂ 12%, while selenides with 33 to 40% Ge were within 2%, glasses with Ga within about 3%, and tellurides 0 to 5% too light. The number density is the same quantity over the known mean mass, so it has the same errors. No deposited film was compared, and nor was any gap, formation energy or coordination number.", "properties": {"density": {"bar": "met", "least_change_taken_as_resolved": "13%"}, "number density": {"bar": "met", "least_change_taken_as_resolved": "13%"}}}, "density_g_per_cm3": {"mean": 5.149, "standard_error": 0.011}, "atoms_per_nm3": {"mean": 32.478, "standard_error": 0.074}, "mean_coordination": {"mean": 2.661, "standard_error": 0.004}, "formation_energy_ev_per_atom": {"mean": 0.113, "standard_error": 0.003}, "r2scan_gap_ev": {"mean": 0.44, "standard_error": 0.056}, "r2scan_gap_without_tail_states_ev": {"mean": 1.057, "standard_error": 0.011}, "hse06_gap_ev": {"mean": 0.656, "standard_error": 0.087}, "hse06_gap_without_tail_states_ev": {"mean": 1.392, "standard_error": 0.013}, "each_glass_density_g_per_cm3": [5.225, 5.183, 5.043, 5.141, 5.142, 5.118, 5.222, 5.149, 5.165, 5.103, 5.114, 5.13, 5.141, 5.148, 5.169, 5.197], "neighbours": {"As": {"As": {"number": 1.878, "distance_angstrom": 2.51}, "Se": {"number": 0.147, "distance_angstrom": 2.431}, "Te": {"number": 1.026, "distance_angstrom": 2.68}}, "Se": {"As": {"number": 1.945, "distance_angstrom": 2.431}, "Te": {"number": 0.058, "distance_angstrom": 2.71}}, "Te": {"As": {"number": 1.511, "distance_angstrom": 2.68}, "Se": {"number": 0.006, "distance_angstrom": 2.71}, "Te": {"number": 0.644, "distance_angstrom": 2.912}}}, "small_cells": {"asked": 6, "relaxed": 6, "with_hse06": 6, "whose_relaxation_ended_early": 0, "with_crystalline_order": 0}, "run_times": ["a learned potential's quench at 0.5 K/ps in LAMMPS, 4 melts to a run, 4 runs (400 atoms): 6,192 to 6,253 s each on 4 vCPUs (AMD EPYC).", "a learned potential's quench of 6 small cells in LAMMPS (80 atoms): 255 s on 4 vCPUs (Intel Xeon).", "r²SCAN-D3 relaxation, 6 runs (80 to 81 atoms): 163 to 577 s each on 16 vCPUs (AMD EPYC, Intel Xeon).", "r²SCAN-D3 single point, 6 runs (80 to 81 atoms): 10 to 24 s each on 16 vCPUs (AMD EPYC).", "HSE06 single point, 6 runs (80 to 81 atoms): 35 to 74 s each on 16 vCPUs (AMD EPYC, Intel Xeon)."]}